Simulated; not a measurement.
{"formula": "CaIrSb", "space_group": "Pnma", "property": "plasma frequency and Fermi velocity", "method": {"name": "r²SCAN", "program": "The DFT code and BoltzTraP2 26.3.1", "known_error": "In our tests on 28 metals, its plasma frequencies missed the measured ones by 13% in the median and were mostly too high, most of all in the magnets Fe and FeSn, at 1.7 and 2.6 times the measured."}, "notes": ["BoltzTraP2 interpolated the bands from 935 irreducible k-points. The sums over the Fermi surface are at 300 K, without spin–orbit coupling. The plasma frequency is Drude's, unscreened. All electrons are taken to have one mean free path λ, which isn't calculated. Correlations that make electrons heavier are left out."], "structure": {"cell": {"a": 7.347, "b": 4.56, "c": 7.738}, "sites": [["Ca", "4c", 0.0137, 0.25, 0.1922], ["Ir", "4c", 0.304, 0.25, 0.9064], ["Sb", "4c", 0.1786, 0.25, 0.5848]], "relaxed_in": "r²SCAN", "starting_structure": "a calculated one, made by putting other elements into a structure from the Materials Project or the Crystallography Open Database and relaxing it with the learned potential PET-OMat"}, "values": {"plasma_frequency_eV": 3.75, "rms_fermi_velocity_1e5_m_per_s": 4.98, "resistivity_times_mean_free_path_1e-16_ohm_m2": 18.5, "lowest_plasma_frequency_eV": 3.07, "highest_plasma_frequency_eV": 4.46, "resistivity_times_mean_free_path_along_best_axis_1e-16_ohm_m2": 13.6, "resistivity_times_mean_free_path_along_worst_axis_1e-16_ohm_m2": 25.3}, "ground_state": {"method": "r²SCAN", "program": "dft", "energy_above_hull_meV_per_atom": 20, "magnetic_order": "none"}, "notes_on_the_results": {"notes": ["The plasma frequency is 4.46 eV along b, 3.57 along c and 3.07 along a, with a root mean square of 3.75. On their own k-mesh, these sums have 0.47 states per eV and atom at the Fermi level.", "The resistivity times λ is 13.6 × 10⁻¹⁶ Ω m² along b, 20.3 along c and 25.3 along a, with a harmonic mean of 18.5."]}, "run_times": {"this_property": ["r²SCAN single point with band energies, 7 runs (12 atoms, 200 k-points): from 12 s (bands at 63 k-points) to 38 s (bands at 935 k-points) on 16 vCPUs, summing to 2.7 min.", "BoltzTraP2, band interpolation and Boltzmann transport, 4 runs (12 atoms, 8 bands): from 2 s (63 irreducible k-points) to 8 s (935 irreducible k-points) on 4 vCPUs (AMD EPYC), summing to 18 s.", "Together these used 45 vCPU-minutes."]}}